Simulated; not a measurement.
{"formula": "La4RhPd2", "space_group": "Cm", "property": "plasma frequency and Fermi velocity", "method": {"name": "r²SCAN", "program": "The DFT code and BoltzTraP2 26.3.1", "known_error": "In our tests on 28 metals, its plasma frequencies missed the measured ones by 13% in the median and were mostly too high, most of all in the magnets Fe and FeSn, at 1.7 and 2.6 times the measured."}, "notes": ["BoltzTraP2 interpolated the bands from 3094 irreducible k-points. The sums over the Fermi surface are at 300 K, without spin–orbit coupling. The plasma frequency is Drude's, unscreened. All electrons are taken to have one mean free path λ, which isn't calculated. Correlations that make electrons heavier are left out."], "values": {"plasma_frequency_eV": 2.59, "rms_fermi_velocity_1e5_m_per_s": 3.12, "resistivity_times_mean_free_path_1e-16_ohm_m2": 25.1, "lowest_plasma_frequency_eV": 2.48, "highest_plasma_frequency_eV": 2.65, "resistivity_times_mean_free_path_along_best_axis_1e-16_ohm_m2": 24.1, "resistivity_times_mean_free_path_along_worst_axis_1e-16_ohm_m2": 27.2}, "structure": {"cell": {"a": 11.631, "b": 9.256, "c": 7.755, "beta": 109.83}, "sites": [["La", "2a", 0, 0, 0], ["La", "2a", 0.0068, 0, 0.5106], ["La", "2a", 0.498, 0, 1.0028], ["La", "2a", 0.508, 0, 0.5107], ["La", "4b", 0.2372, 0.243, 0.8764], ["La", "4b", 0.2442, 0.2329, 0.3728], ["Rh", "2a", 0.2705, 0, 0.6406], ["Rh", "2a", 0.2751, 0, 0.1412], ["Pd", "2a", 0.7799, 0, 0.6295], ["Pd", "2a", 0.7767, 0, 0.1585], ["Pd", "4b", 0.4611, 0.2486, 0.7348]], "relaxed_in": "r²SCAN", "starting_structure": "a calculated one from the Alexandria database"}, "ground_state": {"method": "r²SCAN", "program": "dft", "energy_above_hull_meV_per_atom": 51, "magnetic_order": "none"}, "notes_on_the_results": {"notes": ["The plasma frequency is 2.65 eV along b, 2.64 at 15° from c and 2.48 at 15° from the normal to the bc plane, with a root mean square of 2.59. On their own k-mesh, these sums have 0.74 states per eV and atom at the Fermi level.", "The resistivity times λ is 27.2 × 10⁻¹⁶ Ω m² at 16° from the normal to the bc plane and 24.1 across that direction, with a harmonic mean of 25.1."]}, "run_times": {"this_property": ["r²SCAN single point with band energies, 13 runs (14 atoms, 120 k-points): from 27 s (bands at 59 k-points) to 7.0 min (bands at 774 k-points) on 16 vCPUs, summing to 23 min.", "BoltzTraP2, band interpolation and Boltzmann transport, 5 runs (14 atoms, 8 bands): from 3 s (59 irreducible k-points) to 51 s (3,094 irreducible k-points) on 4 vCPUs (AMD EPYC), summing to 67 s.", "Together these used 6.3 vCPU-hours."]}}